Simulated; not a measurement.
{"formula": "FrZnAmSe3", "space_group": "Cmcm", "property": "plasma frequency and Fermi velocity", "method": {"name": "r²SCAN+rVV10", "program": "The DFT code and BoltzTraP2 26.3.1", "known_error": "In our tests on 28 metals, its plasma frequencies missed the measured ones by 13% in the median and were mostly too high, most of all in the magnets Fe and FeSn, at 1.7 and 2.6 times the measured."}, "notes": ["BoltzTraP2 interpolated the bands from 705 irreducible k-points. The sums over the Fermi surface are at 300 K, without spin–orbit coupling. The plasma frequency is Drude's, unscreened. All electrons are taken to have one mean free path λ, which isn't calculated. Correlations that make electrons heavier are left out.", "In reality an actinide's 5f bands are much changed by spin–orbit coupling and by correlation, which are left out, so these figures are only a rough guide wherever those bands reach the Fermi level.", "These are the figures of the magnetic order that is given, and can change much with that order.", "The remaining notes are on the crystal's structure and ground state.", "Nearly all the compounds of Am and Fr from which the hull is built are copies of like elements' compounds, so a missing competing phase is likelier than usual.", "A partly filled 5f shell has several states in r²SCAN, and a calculation can end in one that is up to 0.1 eV per atom above the lowest, with another gap and another ranking of the magnetic orders. In our tests, r²SCAN's volumes for metals with moments on americium ran from 4 to 15% too large. In our tests against measurement, r²SCAN bound trivalent americium too weakly, by about 0.8 eV for each Am atom, and tetravalent by 0.4. So it can make americium divalent where it really isn't.", "The ground state's moments on americium are the spins alone, without the orbital moments that spin–orbit coupling brings. In trivalent americium, the usual kind, the orbital moment cancels the spin, so americium may really have no moment.", "DFT can miss strong correlation in the 5f bands of americium, so the real states at the Fermi level may be quite different.", "r²SCAN+rVV10 can give a metal moments that are too large, or that the real one lacks, and can choose the wrong order."], "caution": "The crystal's structure or ground state is in some doubt; see the notes after the results.", "structure": {"cell": {"a": 4.216, "b": 15.952, "c": 11.212}, "sites": [["Fr", "4c", 0, 0.2606, 0.25], ["Zn", "4c", 0, 0.5396, 0.25], ["Am", "4a", 0, 0, 0], ["Se", "4c", 0, 0.9484, 0.25], ["Se", "8f", 0, 0.3824, 0.5633]], "relaxed_in": "r²SCAN+rVV10", "starting_structure": "a guess, made by putting other elements into another crystal's structure, with its cell estimated from like compounds, by learned potentials and a fit to DFT's volumes"}, "values": {"plasma_frequency_eV": 1.41, "rms_fermi_velocity_1e5_m_per_s": 2.51, "resistivity_times_mean_free_path_1e-16_ohm_m2": 67.1, "lowest_plasma_frequency_eV": 0.24, "highest_plasma_frequency_eV": 2.02, "resistivity_times_mean_free_path_along_best_axis_1e-16_ohm_m2": 34.5, "resistivity_times_mean_free_path_along_worst_axis_1e-16_ohm_m2": null, "spin_polarisation_of_current_percent": 100}, "ground_state": {"method": "r²SCAN+rVV10", "program": "dft", "energy_above_hull_meV_per_atom": 0, "magnetic_order": "ferromagnetic", "kind_of_order_is_decided_in_this_method": false}, "notes_on_the_results": {"notes": ["The plasma frequency is 2.02 eV along a, 1.34 along c and 0.24 along b, with a root mean square of 1.41.", "The resistivity times λ is 34.5 × 10⁻¹⁶ Ω m² along a, 66.1 along c and 1500 along b, with a harmonic mean of 67.1. A product of over 999 isn't given as a value, since it is only rough, and the k-mesh's noise can make it far too low.", "The mean plasma frequency is 1.41 eV for the majority spin and 0.00 eV for the minority spin, which add in squares. In these sums the two spins have 0.38 and 0.00 states per eV and atom. With one relaxation time, the current's spin polarisation is 100%, in favour of the majority spin.", "The remaining notes are on the crystal's structure and ground state.", "The magnetic order is undecided, since the lowest states are too close to rank with confidence.", "Spin–orbit coupling takes the ground state's density of states at the Fermi level from 0.38 to 0.47 per eV per atom."]}, "run_times": {"this_property": ["r²SCAN+rVV10 single point with band energies, 8 runs (12 atoms, 288 k-points, spin-polarised): from 98 s to 3.1 min (both of those: bands at 320 k-points) on 16 vCPUs, summing to 18 min.", "BoltzTraP2, band interpolation and Boltzmann transport, 4 runs (12 atoms, 6 bands): from 2 s (54 irreducible k-points) to 4 s (705 irreducible k-points) on 4 vCPUs (AMD EPYC), summing to 11 s.", "Together these used 4.7 vCPU-hours."]}}